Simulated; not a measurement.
{"formula": "KAu3S2", "space_group": "P-3m1", "property": "band gap", "method": {"name": "HSE06, without phonons or spin–orbit coupling, but for the values that name the coupling", "program": "dft", "known_error": "In our tests on 150 semiconductors to which it gave 1 to 4 eV, HSE06 missed the measured gap by 0.3 eV on average, and was up to about 1 eV too narrow in ionic ones."}, "notes": ["HSE06's band edges were sought on its k-mesh, at points where the ground state's bands lie at or near their edges, and where its own levels pointed to a narrower gap. So a place that symmetry doesn't fix is usually taken from those bands, and is only rough.", "The change that spin–orbit coupling makes to the gap is from HSE06 made self-consistent with it.", "In our tests on 16 gaps under 4 eV, HSE06 with the coupling was 0.2 eV narrower than measured on average, and it can be 1 eV narrower in an ionic crystal.", "Coordinates of k are in the reciprocal axes of the conventional cell."], "caution": "The crystal's structure or ground state is in some doubt; see the notes after the results.", "structure": {"cell": {"a": 5.961, "c": 4.959}, "sites": [["K", "1a", 0, 0, 0], ["Au", "3f", 0.5, 0, 0.5], ["S", "2d", "1/3", "2/3", 0.1791]], "relaxed_in": "r²SCAN+rVV10", "starting_structure": "a calculated one, made by putting other elements into a structure from the Materials Project or the Crystallography Open Database and relaxing it with the learned potential PET-OMat"}, "values": {"band_gap_eV": 2.02, "gap_type": "indirect", "valence_top_at": "A", "conduction_bottom_at": "Γ", "least_direct_gap_eV": 2.6, "least_direct_gap_at": "near k = (0, 0, 0.11)", "band_gap_with_spin_orbit_eV": 1.78, "least_direct_gap_with_spin_orbit_eV": 2.34}, "ground_state": {"method": "r²SCAN+rVV10", "program": "dft", "energy_above_hull_meV_per_atom": 31, "band_gap_eV": 1.59, "band_gap_with_spin_orbit_eV": 1.38, "magnetic_order": "none"}, "notes_on_the_results": {"notes": ["The remaining notes are on the crystal's structure and ground state.", "The crystal lies 31 meV per atom above another structure of this formula, one from our own calculations in space group P2_1/m."]}, "run_times": {"this_property": ["HSE06 single point with band energies, 2 runs (6 atoms): 6 s (36 k-points, bands at 1 k-point) and 10 s (80 k-points, bands at 7 k-points) on 16 vCPUs (AMD EPYC).", "HSE06+SOC single point with band energies (6 atoms, 36 k-points, bands at 1 k-point): 32 s on 16 vCPUs (AMD EPYC).", "Together these used 13 vCPU-minutes."]}}